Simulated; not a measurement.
{"series": "HfO2 with 2n Y on cation sites and n anion vacancies, in a cell of 32 formula units, with the dopants in quasi-random arrangement 2, stress-free", "what_changes": "the number n", "about": "These values are gathered from the members' own records, and the series may have further members that aren't given here. A pair of members is compared in the methods that have both. The methods disagree on it if two put it in opposite orders, each by more than any stated margin, and it's otherwise too close to tell if one is within that margin. Signs are counted likewise. A percentage is null where the mean size is within the margin. Agreement between methods doesn't show that they're right.", "quantities": [{"quantity": "the monoclinic (P2₁/c) phase's energy over the polar phase's, in meV per formula unit", "methods_and_checks": ["DFT, from structures that the learned potential PET-MAD proposed. Each semilocal functional has its own relaxations, and any other method is a single point on those of r²SCAN+rVV10. The nearest checks against measurements follow, for r²SCAN+rVV10. The tetragonal phase's energy over the monoclinic's at 0 K, against the heats of that change in hot HfO2 and ZrO2: 28% too high on 2 values (mark 30%); the change is 98% off. This missed our marks. Whether the dopants with which one lab found a high remanent polarisation (Y, La, Sr, Ba, Nd, Sm and Er) favour polar over monoclinic HfO2, at 6.25%, more than those with a low one (Al, Ga, In, Mg, Co and Ni): 42 of 42 pairs go the right way. This met our marks. The order within either group wasn't tested. Which way HfO2's phases move with more Y, Sr, Ba, Mg or Ce, against experiment: 5 of 6 go the right way. This met our marks. The wrong one is Mg's."], "members": [{"member": "n = 0 (Hf32O64)", "r²SCAN+rVV10": -44.2, "r²SCAN": -61.7, "PBEsol": -60.8, "LDA": -49.6, "HSE06": -69.3, "RPA@r²SCAN": -45.1}, {"member": "n = 1 (Hf30Y2O63)", "r²SCAN+rVV10": -38.8, "r²SCAN": -56.3, "PBEsol": -55.3, "HSE06": -66.1}, {"member": "n = 2 (Hf28Y4O62)", "note": "Its own record lists a doubt. Of two searches for the stress-free polar phase, before any neutral vacancy was added, the less distorted cell was kept, which lay 23% of the way to another phase or variant. The other, at 37%, was 10 meV per formula unit lower in r²SCAN+rVV10.", "r²SCAN": -44.1, "PBEsol": -43.8, "LDA": -27.7, "HSE06": -55.5}]}, {"quantity": "the tetragonal (P4₂/nmc) phase's energy over the polar phase's, in meV per formula unit", "methods_and_checks": ["DFT, from structures that the learned potential PET-MAD proposed. Each semilocal functional has its own relaxations, and any other method is a single point on those of r²SCAN+rVV10. The nearest checks against measurements follow, for r²SCAN+rVV10. The tetragonal phase's energy over the monoclinic's at 0 K, against the heats of that change in hot HfO2 and ZrO2: 28% too high on 2 values (mark 30%); the change is 98% off. This missed our marks. Whether the dopants with which one lab found a high remanent polarisation (Y, La, Sr, Ba, Nd, Sm and Er) favour polar over monoclinic HfO2, at 6.25%, more than those with a low one (Al, Ga, In, Mg, Co and Ni): 42 of 42 pairs go the right way. This met our marks. The order within either group wasn't tested. Which way HfO2's phases move with more Y, Sr, Ba, Mg or Ce, against experiment: 5 of 6 go the right way. This met our marks. The wrong one is Mg's."], "members": [{"member": "n = 0 (Hf32O64)", "r²SCAN+rVV10": 81.3, "r²SCAN": 82.7, "PBEsol": 75.3, "LDA": 68.3, "HSE06": 77.2, "RPA@r²SCAN": 74.4}, {"member": "n = 1 (Hf30Y2O63)", "note": "Its own record lists a doubt. Of the Hf and Zr that could have eight bonds in the tetragonal cell, fewer keep them in r²SCAN (38%) than in r²SCAN+rVV10 (99%). So that cell has distorted there, and part of the difference between the functionals is one of structure.", "r²SCAN+rVV10": 34.3, "PBEsol": 32.1, "HSE06": 33.5}, {"member": "n = 2 (Hf28Y4O62)", "note": "Its own record lists a doubt. Of two searches for the stress-free polar phase, before any neutral vacancy was added, the less distorted cell was kept, which lay 23% of the way to another phase or variant. The other, at 37%, was 10 meV per formula unit lower in r²SCAN+rVV10. The cell that is listed as tetragonal is so only on average. It has distorted with the cell's own period, and only 62% of the Hf and Zr that could have eight bonds keep them. An undistorted tetragonal phase would lie higher.", "r²SCAN": -19.7, "PBEsol": -22.4, "LDA": -33.7, "HSE06": -21.1}]}, {"quantity": "the polar phase's gap, in eV", "methods_and_checks": ["DFT, from structures that the learned potential PET-MAD proposed. Each semilocal functional has its own relaxations, and any other method is a single point on those of r²SCAN+rVV10. The gap counts a defect's level. The nearest checks against measurements follow. The HSE06 gap, against a film of Hf0.5Zr0.5O2: 6% too high on 1 value (mark 10%). This met our marks."], "members": [{"member": "n = 0 (Hf32O64)", "r²SCAN+rVV10": 4.98, "r²SCAN": 4.98, "PBEsol": 4.38, "LDA": 4.37, "HSE06": 6.14, "G₀W₀@r²SCAN": 6.47}, {"member": "n = 1 (Hf30Y2O63)", "r²SCAN+rVV10": 3.82, "r²SCAN": 3.91, "PBEsol": 3.42, "LDA": 3.37, "HSE06": 4.94}, {"member": "n = 2 (Hf28Y4O62)", "note": "Its own record lists a doubt. Of two searches for the stress-free polar phase, before any neutral vacancy was added, the less distorted cell was kept, which lay 23% of the way to another phase or variant. The other, at 37%, was 10 meV per formula unit lower in r²SCAN+rVV10.", "r²SCAN+rVV10": 4.36, "r²SCAN": 4.42, "PBEsol": 3.86, "LDA": 3.9, "HSE06": 5.46}], "agreement": {"margin": 0.03, "all methods": {"on_each_member's_sign": {"agree": 3, "disagree": 0}, "on_each_pair's_order": {"agree": 3, "disagree": 0}}, "r²SCAN against r²SCAN+rVV10": {"on_each_member's_sign": {"agree": 3, "disagree": 0}, "on_each_pair's_order": {"agree": 3, "disagree": 0}, "mean_difference": 0.05, "mean_absolute_difference_as_percent_of_the_mean_size": 1.1, "mean_absolute_difference_in_changes_between_members_as_percent_of_their_mean_size": 7.8}, "PBEsol against r²SCAN+rVV10": {"on_each_member's_sign": {"agree": 3, "disagree": 0}, "on_each_pair's_order": {"agree": 3, "disagree": 0}, "mean_difference": -0.5, "mean_absolute_difference_as_percent_of_the_mean_size": 11.4, "mean_absolute_difference_in_changes_between_members_as_percent_of_their_mean_size": 17.2}, "LDA against r²SCAN+rVV10": {"on_each_member's_sign": {"agree": 3, "disagree": 0}, "on_each_pair's_order": {"agree": 3, "disagree": 0}, "mean_difference": -0.507, "mean_absolute_difference_as_percent_of_the_mean_size": 11.6, "mean_absolute_difference_in_changes_between_members_as_percent_of_their_mean_size": 13.8}, "HSE06 against r²SCAN+rVV10": {"on_each_member's_sign": {"agree": 3, "disagree": 0}, "on_each_pair's_order": {"agree": 3, "disagree": 0}, "mean_difference": 1.13, "mean_absolute_difference_as_percent_of_the_mean_size": 25.7, "mean_absolute_difference_in_changes_between_members_as_percent_of_their_mean_size": 5.2}}}, {"quantity": "the barrier to uniform reversal by the tetragonal structure, in meV per formula unit", "methods_and_checks": ["DFT, from structures that the learned potential PET-MAD proposed. Each semilocal functional has its own relaxations, and any other method is a single point on those of r²SCAN+rVV10. A barrier is its top over the starting state, so it leaves out the larger climb from any lower structure on the way. Barriers have no measured values. The nearest checks against measurements follow, for r²SCAN+rVV10. The steepest slope of a uniform reversal's energy against its polarisation, on the route where it's least, against the coercive fields along c of (111) HfO2 films with Ce, Y or Zr: 7.7 times as large on 5 values (mark 50%). This missed our marks. Films switch by nuclei and moving walls."], "members": [{"member": "n = 0 (Hf32O64)", "r²SCAN+rVV10": 85.6, "r²SCAN": 84.6, "PBEsol": 79.8, "LDA": 78.9, "HSE06": 80.2, "RPA@r²SCAN": 83.9}, {"member": "n = 1 (Hf30Y2O63)", "note": "Its own record lists a doubt. In r²SCAN the band by the tetragonal structure settled on another way than in r²SCAN+rVV10, so its top (51.4 meV per formula unit) isn't counted as this route's barrier.", "r²SCAN+rVV10": 53.3, "PBEsol": 49.8, "LDA": 44.7, "HSE06": 50.0}, {"member": "n = 2 (Hf28Y4O62)", "note": "Its own record lists a doubt. Of two searches for the stress-free polar phase, before any neutral vacancy was added, the less distorted cell was kept, which lay 23% of the way to another phase or variant. The other, at 37%, was 10 meV per formula unit lower in r²SCAN+rVV10.", "r²SCAN+rVV10": 25.6, "PBEsol": 25.0, "LDA": 20.1, "HSE06": 24.2}]}, {"quantity": "the barrier to uniform reversal across the cation planes, in meV per formula unit", "methods_and_checks": ["DFT, from structures that the learned potential PET-MAD proposed. Each semilocal functional has its own relaxations, and any other method is a single point on those of r²SCAN+rVV10. A barrier is its top over the starting state, so it leaves out the larger climb from any lower structure on the way. Barriers have no measured values. The nearest checks against measurements follow, for r²SCAN+rVV10. The steepest slope of a uniform reversal's energy against its polarisation, on the route where it's least, against the coercive fields along c of (111) HfO2 films with Ce, Y or Zr: 7.7 times as large on 5 values (mark 50%). This missed our marks. Films switch by nuclei and moving walls."], "members": [{"member": "n = 0 (Hf32O64)", "r²SCAN+rVV10": 167.7, "r²SCAN": 182.0, "PBEsol": 170.5, "LDA": 166.2, "HSE06": 200.1, "RPA@r²SCAN": 180.2}, {"member": "n = 1 (Hf30Y2O63)", "r²SCAN+rVV10": 163.5, "r²SCAN": 175.5, "PBEsol": 164.0, "LDA": 160.9, "HSE06": 193.2}, {"member": "n = 2 (Hf28Y4O62)", "note": "Its own record lists a doubt. Of two searches for the stress-free polar phase, before any neutral vacancy was added, the less distorted cell was kept, which lay 23% of the way to another phase or variant. The other, at 37%, was 10 meV per formula unit lower in r²SCAN+rVV10. On the route across the cation planes, in r²SCAN+rVV10, r²SCAN, PBEsol and LDA, an atom ends on another site than its own, as when it fills a vacancy. That hop is part of the route's energies and of the charge that it moves.", "r²SCAN+rVV10": 191.1, "r²SCAN": 201.4, "PBEsol": 183.9, "LDA": 184.8, "HSE06": 213.5}], "agreement": {"margin": 2.0, "all methods": {"on_each_member's_sign": {"agree": 3, "disagree": 0}, "on_each_pair's_order": {"agree": 3, "disagree": 0}}, "r²SCAN against r²SCAN+rVV10": {"on_each_member's_sign": {"agree": 3, "disagree": 0}, "on_each_pair's_order": {"agree": 3, "disagree": 0}, "mean_difference": 12.2, "mean_absolute_difference_as_percent_of_the_mean_size": 7.0, "mean_absolute_difference_in_changes_between_members_as_percent_of_their_mean_size": 14.5}, "PBEsol against r²SCAN+rVV10": {"on_each_member's_sign": {"agree": 3, "disagree": 0}, "on_each_pair's_order": {"agree": 3, "disagree": 0}, "mean_difference": -1.3, "mean_absolute_difference_as_percent_of_the_mean_size": 2.0, "mean_absolute_difference_in_changes_between_members_as_percent_of_their_mean_size": 36.2}, "LDA against r²SCAN+rVV10": {"on_each_member's_sign": {"agree": 3, "disagree": 0}, "on_each_pair's_order": {"agree": 3, "disagree": 0}, "mean_difference": -3.47, "mean_absolute_difference_as_percent_of_the_mean_size": 2.0, "mean_absolute_difference_in_changes_between_members_as_percent_of_their_mean_size": 17.4}, "HSE06 against r²SCAN+rVV10": {"on_each_member's_sign": {"agree": 3, "disagree": 0}, "on_each_pair's_order": {"agree": 3, "disagree": 0}, "mean_difference": 28.2, "mean_absolute_difference_as_percent_of_the_mean_size": 16.2, "mean_absolute_difference_in_changes_between_members_as_percent_of_their_mean_size": 36.2}}}, {"quantity": "the barrier on the lowest free path found, in meV per formula unit", "methods_and_checks": ["DFT, from structures that the learned potential PET-MAD proposed. Each semilocal functional has its own relaxations, and any other method is a single point on those of r²SCAN+rVV10. A barrier is its top over the starting state, so it leaves out the larger climb from any lower structure on the way. On a free path the rows of atoms needn't reverse in step, so its barrier depends on the cell's size. The main method is r²SCAN+rVV10. The other methods have only the saddle that is highest in the main one. Barriers have no measured values. The nearest checks against measurements follow, for r²SCAN+rVV10. The steepest slope of a uniform reversal's energy against its polarisation, on the route where it's least, against the coercive fields along c of (111) HfO2 films with Ce, Y or Zr: 7.7 times as large on 5 values (mark 50%). This missed our marks. Films switch by nuclei and moving walls."], "members": [{"member": "n = 0 (Hf32O64)", "r²SCAN+rVV10": 60.9, "r²SCAN": 65.4, "PBEsol": 60.0, "LDA": 59.7}, {"member": "n = 1 (Hf30Y2O63)", "r²SCAN+rVV10": 48.1, "r²SCAN": 49.2, "PBEsol": 44.4, "LDA": 40.5, "HSE06": 44.4}, {"member": "n = 2 (Hf28Y4O62)", "note": "Its own record lists a doubt. Of two searches for the stress-free polar phase, before any neutral vacancy was added, the less distorted cell was kept, which lay 23% of the way to another phase or variant. The other, at 37%, was 10 meV per formula unit lower in r²SCAN+rVV10.", "r²SCAN+rVV10": 9.4, "r²SCAN": 12.3, "PBEsol": 8.7, "LDA": 5.6, "HSE06": 9.6}]}, {"quantity": "the polarisation that reverses by the tetragonal structure, in μC/cm²", "methods_and_checks": ["DFT, from structures that the learned potential PET-MAD proposed. Each semilocal functional has its own relaxations, and any other method is a single point on those of r²SCAN+rVV10. The nearest checks against measurements follow, for r²SCAN+rVV10. The polarisation by the tetragonal route, against spontaneous ones inferred from Y-doped HfO2 films: 12% off on 3 values (mark 20%). This met our marks. That polarisation, against √3 times the remanent one of (111) HfO2 films with Ce, Y or Zr: 2.1 times as large on 5 values (mark 20%); the changes are 46% off; 2 of 2 go the right way. This missed our marks. A remanent value counts only the part of a film that is polar and switches."], "members": [{"member": "n = 0 (Hf32O64)", "r²SCAN+rVV10": 53.9, "r²SCAN": 52.2, "PBEsol": 54.4, "LDA": 56.9}, {"member": "n = 1 (Hf30Y2O63)", "r²SCAN+rVV10": 48.8, "r²SCAN": 47.2, "PBEsol": 49.3, "LDA": 51.4}, {"member": "n = 2 (Hf28Y4O62)", "note": "Its own record lists a doubt. Of two searches for the stress-free polar phase, before any neutral vacancy was added, the less distorted cell was kept, which lay 23% of the way to another phase or variant. The other, at 37%, was 10 meV per formula unit lower in r²SCAN+rVV10.", "r²SCAN+rVV10": 39.4, "r²SCAN": 38.6, "PBEsol": 40.1, "LDA": 38.0}], "agreement": {"margin": 0.3, "all methods": {"on_each_member's_sign": {"agree": 3, "disagree": 0}, "on_each_pair's_order": {"agree": 3, "disagree": 0}}, "r²SCAN against r²SCAN+rVV10": {"on_each_member's_sign": {"agree": 3, "disagree": 0}, "on_each_pair's_order": {"agree": 3, "disagree": 0}, "mean_difference": -1.37, "mean_absolute_difference_as_percent_of_the_mean_size": 2.9, "mean_absolute_difference_in_changes_between_members_as_percent_of_their_mean_size": 6.2}, "PBEsol against r²SCAN+rVV10": {"on_each_member's_sign": {"agree": 3, "disagree": 0}, "on_each_pair's_order": {"agree": 3, "disagree": 0}, "mean_difference": 0.567, "mean_absolute_difference_as_percent_of_the_mean_size": 1.2, "mean_absolute_difference_in_changes_between_members_as_percent_of_their_mean_size": 1.4}, "LDA against r²SCAN+rVV10": {"on_each_member's_sign": {"agree": 3, "disagree": 0}, "on_each_pair's_order": {"agree": 3, "disagree": 0}, "mean_difference": 1.4, "mean_absolute_difference_as_percent_of_the_mean_size": 4.9}}}, {"quantity": "the polarisation that reverses across the cation planes, in μC/cm²", "methods_and_checks": ["DFT, from structures that the learned potential PET-MAD proposed. Each semilocal functional has its own relaxations, and any other method is a single point on those of r²SCAN+rVV10. The nearest checks against measurements follow, for r²SCAN+rVV10. The polarisation by the tetragonal route, against spontaneous ones inferred from Y-doped HfO2 films: 12% off on 3 values (mark 20%). This met our marks. That polarisation, against √3 times the remanent one of (111) HfO2 films with Ce, Y or Zr: 2.1 times as large on 5 values (mark 20%); the changes are 46% off; 2 of 2 go the right way. This missed our marks. A remanent value counts only the part of a film that is polar and switches."], "members": [{"member": "n = 0 (Hf32O64)", "r²SCAN+rVV10": 68.2, "r²SCAN": 69.3, "PBEsol": 67.7, "LDA": 67.4}, {"member": "n = 1 (Hf30Y2O63)", "r²SCAN+rVV10": 67.3, "r²SCAN": 68.5, "PBEsol": 67.2, "LDA": 67.0}, {"member": "n = 2 (Hf28Y4O62)", "note": "Its own record lists a doubt. Of two searches for the stress-free polar phase, before any neutral vacancy was added, the less distorted cell was kept, which lay 23% of the way to another phase or variant. The other, at 37%, was 10 meV per formula unit lower in r²SCAN+rVV10. On the route across the cation planes, in r²SCAN+rVV10, r²SCAN, PBEsol and LDA, an atom ends on another site than its own, as when it fills a vacancy. That hop is part of the route's energies and of the charge that it moves.", "r²SCAN+rVV10": 77.8, "r²SCAN": 77.8, "PBEsol": 77.1, "LDA": 81.7}], "agreement": {"margin": 0.3, "all methods": {"on_each_member's_sign": {"agree": 3, "disagree": 0}, "on_each_pair's_order": {"agree": 3, "disagree": 0}}, "r²SCAN against r²SCAN+rVV10": {"on_each_member's_sign": {"agree": 3, "disagree": 0}, "on_each_pair's_order": {"agree": 3, "disagree": 0}, "mean_difference": 0.767, "mean_absolute_difference_as_percent_of_the_mean_size": 1.1, "mean_absolute_difference_in_changes_between_members_as_percent_of_their_mean_size": 11.4}, "PBEsol against r²SCAN+rVV10": {"on_each_member's_sign": {"agree": 3, "disagree": 0}, "on_each_pair's_order": {"agree": 3, "disagree": 0}, "mean_difference": -0.433, "mean_absolute_difference_as_percent_of_the_mean_size": 0.6, "mean_absolute_difference_in_changes_between_members_as_percent_of_their_mean_size": 5.7}, "LDA against r²SCAN+rVV10": {"on_each_member's_sign": {"agree": 3, "disagree": 0}, "on_each_pair's_order": {"agree": 3, "disagree": 0}, "mean_difference": 0.933, "mean_absolute_difference_as_percent_of_the_mean_size": 2.3, "mean_absolute_difference_in_changes_between_members_as_percent_of_their_mean_size": 44.8}}}]}